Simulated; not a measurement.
{"formula": "C22H30CuN4O14S2", "space_group": "P-1", "property": "magnetic ground state among collinear orders", "method": {"name": "r²SCAN+rVV10", "program": "dft", "known_error": "On insulators without a U in our tests, it told rightly whether a magnet has a net moment or is an antiferromagnet in 124 of 135, missed measured ordered moments by 0.4 μB on average, and gave an order to 9 of 22 that really have none. Its competing phases and elements may have used any of our builds. Put on one zero, their energies agreed within 0.13 meV per atom in nine of ten, but about one magnetic run in fifty ended in another state."}, "notes": ["The moments are spins alone, and a site's is that within a sphere whose radius is about 0.4 of its atom's shortest bond.", "A label such as N1 counts that element's sites, in the structure's order.", "r²SCAN binds monovalent Cu in oxides too weakly against divalent Cu and the metal, by about 0.1 eV for each Cu atom in our test against measurement. So it makes Cu₂O unstable against CuO and Cu, though the real one is stable.", "Without a U, the gap in r²SCAN+rVV10 of a compound with moments on an open d shell can be several times too narrow."], "caution": "Some of these results are doubtful; see the notes after them.", "structure": {"cell": {"a": 7.467, "b": 9.966, "c": 10.589, "alpha": 108.26, "beta": 109.55, "gamma": 101.4}, "sites": [["N", "2i", 0.1672, 0.2164, 0.0751], ["N", "2i", 0.2618, 0.9653, 0.074], ["H", "2i", -0.0054, 0.2299, 0.8839], ["H", "2i", 0.002, 0.6822, 0.3146], ["H", "2i", 0.0377, 0.6479, 0.6206], ["H", "2i", 0.1395, 0.5379, 0.6739], ["H", "2i", 0.1536, 0.3284, 0.6178], ["H", "2i", 0.174, 0.5005, 0.9696], ["H", "2i", 0.1651, 0.7797, 0.8801], ["H", "2i", 0.2585, 0.8924, 0.3841], ["H", "2i", 0.2742, 0.1465, 0.7726], ["H", "2i", 0.306, 0.9127, 0.6242], ["H", "2i", 0.3245, 0.6762, 0.6018], ["H", "2i", 0.3334, 0.7668, 0.4128], ["H", "2i", 0.4456, 0.6409, 0.2289], ["H", "2i", 0.4575, 0.6984, 0.9684], ["H", "2i", 0.5385, 0.4981, 0.38], ["Cu", "1a", 0, 0, 0], ["C", "2i", 0.1177, 0.2931, 0.9924], ["C", "2i", 0.2171, 0.445, 0.0421], ["C", "2i", 0.2835, 0.8431, 0.9903], ["C", "2i", 0.3213, 0.2881, 0.2097], ["C", "2i", 0.3685, 0.5211, 0.1841], ["C", "2i", 0.3889, 0.1988, 0.2988], ["C", "2i", 0.4037, 0.1145, 0.8177], ["C", "2i", 0.4093, 0.0541, 0.209], ["C", "2i", 0.4211, 0.4417, 0.2691], ["C", "2i", 0.4217, 0.984, 0.7336], ["C", "2i", 0.4486, 0.7992, 0.0403], ["O", "2i", 0.0152, 0.0468, 0.2378], ["O", "2i", 0.1325, 0.3795, 0.7035], ["O", "2i", 0.1664, 0.6334, 0.6617], ["O", "2i", 0.1788, 0.2942, 0.4434], ["O", "2i", 0.233, 0.7846, 0.3393], ["O", "2i", 0.2857, 0.0853, 0.4694], ["O", "2i", 0.4358, 0.7129, 0.5738], ["S", "2i", 0.1982, 0.1503, 0.3684]], "relaxed_in": "r²SCAN+rVV10", "starting_structure": "a measured one from the Crystallography Open Database"}, "values": {"magnetic_order": "ferromagnetic", "kind_of_order_is_decided_in_this_method": false, "net_moment_μB_per_formula_unit": 1.0, "magnetisation_T": 0.018, "site_moments_μB": {"N1": 0.06, "N2": 0.06, "Cu": 0.64}}, "ground_state": {"method": "r²SCAN+rVV10", "program": "dft", "energy_above_hull_meV_per_atom": 190}, "notes_on_the_results": {"notes": ["The magnetic order is undecided, since the lowest states are too close to rank with confidence. One of them has opposed spins and no net moment, and the values are for another. The spins lie 7.5 Å or more apart and hardly couple, so they would be paramagnetic at all but the lowest temperatures.", "This is the lowest state found from nine collinear starts. With the full k-points, and relaxed only where that promised a gain, the best other state, in which the share of Cu–Cu pairs that are opposed is none at 7.47 Å, all at 9.97 Å and none at 10.59 Å, lies within 0.1 meV per Cu of it."]}}